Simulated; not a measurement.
{"what": "Modifying a surface, as before an etch: OH replaced by Br, on hydroxylated bixbyite In₂O₃(111), with 3.4 bridging OH per nm²", "coverage": "1 exchange in the cell, which is 0.6 per nm², or 1 for each (1×1) cell of the unreconstructed face", "series": "The coverage changes, through 1, 2, 4 and 6 in the cell.", "method": "Plane-wave PAW DFT in our DFT code, with a smooth cutoff centred on 570 eV, a Γ-centred 2×2 mesh, a dipole correction, and Gaussian smearing of 0.02 eV, extrapolated to zero. Slabs and gases were relaxed in r²SCAN+rVV10. RPBE, rev-vdW-DF2 and HSE06 are single points on the r²SCAN+rVV10 structures and lattice, and of those only rev-vdW-DF2 has dispersion. The cell keeps the untreated lattice, so a modified layer can be strained. Energies have no zero-point, thermal or spin–orbit terms, and none is a barrier. Each slab's energy had a search for lower electronic states, spin-polarised ones included (a lighter one in HSE06). Each gas is the lowest of a few shapes, in each functional's own lowest spin, which needn't be the measured ground state.", "starting_surface": "In₄₈H₁₂O₇₈, over 177.7 Å². The slab was cut from the bulk crystal, with 3 trilayers, of which the lowest is held. Water was split on it, at places that were sought with the learned potential PET-MAD and ranked in r²SCAN+rVV10. Its back has the same ending, which is held too.", "search": "Basin hopping with short anneals, on the learned potentials PET-MAD-XS and PET-MAD-S (1.6), which have no spin, tried 5,278 structures, with the added atoms on the surface, in its bonds and beneath it. The lowest structures with other added elements were also tried here, first on a learned potential. The surface's own atoms could move, but none was added or lost beyond the exchange, which fixes only the net composition. A structure didn't count if a molecule had come off (but for a hydride that hydrogen bonds hold), if two like added atoms had bonded, if one lay among the held atoms, or if it stood over 6 Å above the starting top. DFT calculated 16 of them and relaxed 15, with PET-MAD-S choosing the optimiser's steps. The lowest in this cell needn't be the real surface's form, nor one that it can reach.", "known_errors": "This surface's values haven't been checked against measurements. On elemental metals, r²SCAN+rVV10 overbound 14 measured adatoms by a mean 12% of their bonds (0.41 eV), and RPBE erred by 5%. Against nine measured enthalpies of reactions among main-group gases, the bare electronic energies were off by a mean 2% (0.16 eV) in r²SCAN+rVV10, 8% in RPBE, 5% in rev-vdW-DF2 and 2% in HSE06. Against four of tungsten's fluorides, which also lack spin–orbit coupling, r²SCAN+rVV10 overbound by a mean 7% (0.9 eV). Removal energies haven't been checked against measurements, and aren't etch rates. They can jump by several eV between coverages, with how well the hole heals. Of about 1,600 whose remaining atoms another calculation also reached, a fifth were over 10% lower with the rest in its lowest known form. RPBE's removal energies can be far below the others'. In one test each on Si, TiN and HfO₂, relaxing the slabs in RPBE at its own volume raised them by 1, 5 and 19% (up to 0.65 eV), which closed under a fifth of that difference. A second search, twice as hard and from another seed, ended over 0.05 eV a cell above or below the first in 3 of 78 plain overlayers, and in 33 of 76 rebuilt layers. Those 33 differed by a median 3% of the mean reaction energy (0.04 eV), and four by over 10%. On the same structures and one k-point, VASP differed from our DFT code by a mean 0.7% in both 173 reaction energies (0.01 eV) and 100 removal energies (0.03 eV).", "lowest_structure_in_r²SCAN+rVV10": "The added atoms lie on the surface, and break none of its back bonds.", "reaction_energies_eV (negative is downhill)": [{"reaction": "OH(surface) + HBr(g) → Br(surface) + H₂O(g)", "mean_from_the_starting_surface": {"r²SCAN+rVV10": -1.28, "RPBE": -1.04, "rev-vdW-DF2": -1.16, "HSE06": -1.26}, "methods_on_its_sign": "they agree"}, {"reaction": "OH(surface) + 1/2 Br₂(g) → Br(surface) + 1/2 O₂(g) + 1/2 H₂(g)", "mean_from_the_starting_surface": {"r²SCAN+rVV10": 0.68, "RPBE": 0.85, "rev-vdW-DF2": 0.82, "HSE06": 0.82}, "methods_on_its_sign": "they agree"}], "the_modified_layer": {"about": "All in r²SCAN+rVV10, as means over each group. For the surface's own atoms, two numbers are the values before and after the modification. Bonds are judged by distance. A back bond joins two of the starting surface's atoms, other than H and terminal groups, and counts as broken once it's 25% longer or another atom has gone into it. ICOHP (more negative for a stronger covalent bond, and not a bond energy) and the bond order ICOBI come from our DFT code's own, still provisional projection, and compare only between bonds of the same elements. Bader's charges are left out where their basins are in doubt. Löwdin's depend on the projection, and show only trends.", "added_atoms": [{"atoms": "1 Br, bonded to 2 In", "height_over_those_Å": 1.98, "Bader_charge_e": -0.64, "Löwdin_charge_e": -0.28, "Br–In": {"length_Å": 2.858, "range_Å": [2.78, 2.93], "ICOHP_eV": -2.59, "ICOBI": 0.39}}], "lowest_and_highest_added_atom_over_the_starting_top_Å": [-0.3, -0.3], "mean_distance_to_the_nearest_like_added_atom_Å": {"Br": 14.32}, "the_surface's_atoms": [{"atoms": "2 In, bonded to 1 Br of the added atoms", "rise_Å": -0.04, "Bader_charge_e": [1.97, 1.91], "change_of_Löwdin_charge_e": -0.08, "back_bonds_an_atom": {"before": 6.0, "kept": 5.0, "lost_in_the_exchange": 1.0}, "kept_back_bonds": {"to": "O", "length_Å": [2.204, 2.187], "ICOHP_eV": [-3.42, -3.52], "ICOBI": [0.414, 0.428]}}], "broken_back_bonds_in_the_cell": 0}, "levels_eV": {"about": "The edges are the highest filled and lowest empty levels on the mesh, from the vacuum over the top face. The whole slab's are often states of its untreated back, so the upper half's take only levels with a third or more of their weight above about the starting slab's middle, and can jump by 1 eV or more as a level crosses that share. They are a thin slab's, which may be surface states, and aren't the bulk's ionisation energy or electron affinity.", "edges": {"r²SCAN+rVV10": {"before": {"whole_slab": [-5.77, -4.0], "upper_half": [-5.77, -4.0]}, "after": {"whole_slab": [-6.13, -4.34], "upper_half": [-6.13, -4.34]}}, "HSE06": {"before": {"whole_slab": [-6.43, -3.7], "upper_half": [-6.43, -3.7]}, "after": {"whole_slab": [-6.81, -4.05], "upper_half": [-6.81, -4.05]}}}, "rise_of_the_vacuum_level_over_the_held_atoms'_potential": {"r²SCAN+rVV10": 0.37, "RPBE": 0.36, "rev-vdW-DF2": 0.35, "HSE06": 0.38}}, "other_structures": {"others_that_r²SCAN+rVV10_relaxed_to_within_0.01_to_0.2_eV_a_cell": 4, "some_with_other_sites_or_bonds (which needn't be the next lowest)": [{"r²SCAN+rVV10_energy_above_this_one_eV_a_cell": 0.27, "added_atoms": "1 Br bonded to 3 In. Broken bonds of the surface's own: 0."}, {"r²SCAN+rVV10_energy_above_this_one_eV_a_cell": 0.38, "added_atoms": "1 Br bonded to 2 In. Broken bonds of the surface's own: 1."}]}, "structure": {"about": "Relaxed in r²SCAN+rVV10, in Cartesian Å, and without its 89 deepest atoms.", "cell": [[14.324, 0.0, 0.0], [-7.162, 12.405, 0.0], [0.0, 0.0, 30.0]], "added": ["Br 1.99 11.62 12.34"], "others": ["H 2.32 4.78 12.64", "H -4.20 8.01 12.63", "H -5.40 11.54 12.35", "H -0.11 1.96 12.35", "H 5.49 11.36 12.34", "O 2.17 4.80 11.69", "O -4.10 8.13 11.69", "O -5.48 11.41 11.40", "O 0.03 1.95 11.39", "O 5.50 11.46 11.38", "O 6.92 8.30 11.03", "O 3.67 1.84 11.03", "O 10.91 2.28 10.98", "O 8.96 5.04 10.89", "O 5.46 5.25 10.89", "O 7.02 2.13 10.87", "O -1.99 5.06 10.78", "O -1.83 11.60 10.78", "O 3.79 8.16 10.76", "In 8.95 2.94 10.47", "In 1.89 2.94 10.47", "In 8.75 9.29 10.46", "In 7.28 6.28 10.45", "In 5.21 3.19 10.45", "In 10.92 0.19 10.42", "In 10.65 6.34 10.33", "In 3.49 6.07 10.33", "In 7.22 0.03 10.30", "In -7.14 12.40 10.21", "In 5.37 9.41 10.11", "In -3.70 12.35 10.10", "In -1.67 3.07 10.09", "In 2.10 9.13 9.98", "In -0.34 6.04 9.96", "In -1.79 9.68 9.95", "O 1.49 7.01 9.81", "O -1.87 7.62 9.79", "O 0.34 10.22 9.79", "O 9.10 0.78 9.56", "O 0.27 3.96 9.48", "O -3.89 10.19 9.47", "O 3.63 10.68 9.47", "O 9.03 7.47 9.46", "O 3.32 4.09 9.46", "O 7.19 10.48 9.31", "O 1.65 0.99 9.30", "O 12.68 0.94 9.29"]}, "run_times": ["r²SCAN+rVV10 relaxation of the starting surface in our DFT code, with other functionals' single points (138 atoms): 1,488 s on 16 vCPUs (Intel Xeon).", "r²SCAN+rVV10 relaxations of a gas in our DFT code, with other functionals' single points, 5 runs (2 to 3 atoms): 29 to 800 s each on 8 vCPUs (AMD EPYC).", "relaxations with the treatment undone, on the learned potential PET-MAD-S (1.6): 290 s on 16 vCPUs (Intel Xeon).", "HSE06 single points in our DFT code, from r²SCAN+rVV10's states (138 atoms): 56 s on one H200.", "basin hopping on the learned potentials PET-MAD-XS and PET-MAD-S (1.6), 2 runs (137 atoms): 989 to 1,712 s each on 16 vCPUs (AMD EPYC).", "r²SCAN+rVV10 relaxations of a coverage's candidates in our DFT code, with other functionals' single points (137 atoms): 9,388 s on 16 vCPUs (Intel Xeon Platinum 8488C).", "relaxations with a learned potential, and not DFT (137 atoms): 2 s on one shared H100.", "a look for atoms to remove, on the learned potential PET-MAD-S (1.6): 2 s on 16 vCPUs (Intel Xeon).", "HSE06 single points in our DFT code, from r²SCAN+rVV10's states (137 atoms): 3,123 s on 32 vCPUs (Intel Xeon)."]}